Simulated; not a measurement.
{"material": "amorphous Si₄₄Y₃₁Sc₂₅ oxynitride with 21% N", "family": "silicate, aluminate and oxynitride glasses", "design": {"Al": 0, "Mg": 0, "Sr": 0, "La": 0, "Y": 31, "Sc": 25, "Ta": 0, "Ti": 0, "nitrogen": 21}, "nominal_atomic_percent": {"Si": 17.21, "Y": 12.13, "Sc": 9.78, "O": 48.1, "N": 12.79}, "method": "A learned potential (a NEP fitted to r²SCAN) cooled 16 melts of about 400 atoms from 3815 K at 7 K/ps in LAMMPS. Anions were kept from pairing in the melts, and any percentage of N in the name is of the anions. The densities and neighbours are the potential's, at 300 K, over the 16 that stayed amorphous. The mean coordination counts the anions around a cation, which lie within 2.75 Å of Sc, 2.1 Å of Si and 3 Å of Y, or 0.1 Å more for nitrogen. The neighbours are counted in the same way. The rest are means over small cells, which the potential quenched faster. r²SCAN in the DFT code relaxed the atoms without spin, in a cell whose volume the potential had set, and HSE06 was run on the result. A gap lies between a cell's highest filled and lowest empty levels at Γ, so tail and defect states count. The formation energy is from the elements' crystals and O₂ and N₂ molecules, with no correction. The quench is many orders of magnitude faster than any real melt's, and the glass has no hydrogen or pores, so a deposited film may be denser or lighter. This composition may crystallise, unmix or lose nitrogen when it is really melted.", "check_against_measurements": {"summary": "This method's density was compared with 56 measurements on bulk silicate, aluminate and oxynitride glasses, of which 23 were new after the potential's last refit. It was 4% low on average and 11% low at worst, in the only glass with Ta, and a change between two glasses was off by 3.7% (root mean square). Only one glass had Ti, and every one with nitrogen also had Mg, Sr, Sc, Y or La. The number density is the same quantity over the known mean mass, so it has the same errors. No deposited film was compared, and nor was any gap, formation energy or coordination number.", "properties": {"density": {"bar": "met", "least_change_taken_as_resolved": "8%"}, "number density": {"bar": "met", "least_change_taken_as_resolved": "8%"}}}, "density_g_per_cm3": {"mean": 3.812, "standard_error": 0.008}, "atoms_per_nm3": {"mean": 77.847, "standard_error": 0.131}, "mean_coordination": {"mean": 5.259, "standard_error": 0.011}, "formation_energy_ev_per_atom": {"mean": -2.976, "standard_error": 0.013}, "r2scan_gap_ev": {"mean": 3.507, "standard_error": 0.071}, "hse06_gap_ev": {"mean": 4.511, "standard_error": 0.08}, "each_glass_density_g_per_cm3": [3.822, 3.854, 3.81, 3.862, 3.829, 3.811, 3.803, 3.817, 3.733, 3.814, 3.801, 3.778, 3.84, 3.789, 3.798, 3.84], "neighbours": {"Sc": {"O": {"number": 4.67, "distance_angstrom": 2.167}, "N": {"number": 1.062, "distance_angstrom": 2.256}}, "Si": {"O": {"number": 2.574, "distance_angstrom": 1.65}, "N": {"number": 1.427, "distance_angstrom": 1.714}}, "Y": {"O": {"number": 5.574, "distance_angstrom": 2.374}, "N": {"number": 1.089, "distance_angstrom": 2.507}}}, "small_cells": {"asked": 6, "relaxed": 6, "with_hse06": 6, "whose_relaxation_ended_early": 0, "with_crystalline_order": 0}, "run_times": ["a learned potential's quench at 7 K/ps in LAMMPS, 4 melts to a run, 4 runs (399 to 401 atoms): 4,269 to 4,955 s each on 4 vCPUs (AMD EPYC).", "a learned potential's quench of 6 small cells in LAMMPS (79 atoms): 238 s on 4 vCPUs (AMD EPYC).", "r²SCAN relaxation, 6 runs (77 to 82 atoms): 20 to 61 s each on 16 vCPUs (AMD EPYC, Intel Xeon).", "r²SCAN single point, 6 runs (77 to 82 atoms): 6 to 16 s each on 16 vCPUs (AMD EPYC, Intel Xeon).", "HSE06 single point, 6 runs (77 to 82 atoms): 16 to 40 s each on 16 vCPUs (AMD EPYC, Intel Xeon)."]}